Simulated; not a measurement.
{"formula": "Mn4GaGeC2", "space_group": "P-6m2", "property": "magnetocrystalline anisotropy and orbital moments", "method": {"name": "r²SCAN with spin–orbit coupling, in the projected form, by second variation, summed by tetrahedra", "program": "dft", "known_error": "On 20 ferromagnetic metals in our tests, given their measured structures and orders, it had the measured easy direction for 16 and the anisotropy constant within a factor of two for 10, but another order can reverse its sign. r²SCAN has no unique form for spins that can tilt. On 60 random magnets with small cells, in the DFT code but with smearing, older PAW data and coarser k-meshes, the spin–orbit part in its multicollinear form, which we trust less, differed from the projected form's by a median of 21%, and had the other sign for 6. In the projected form, second variation came within 10% of self-consistent runs for 56 of the 58 of those that had both."}, "notes": ["The anisotropy is for 0 K, and includes the dipolar energy. We haven't tested the orbital moments against measurements.", "The remaining notes are on the crystal's structure and ground state.", "r²SCAN can give a metal moments that are too large, or that the real one lacks, and can choose the wrong order."], "caution": "The crystal's structure or ground state is in some doubt; see the notes after the results.", "values": {"anisotropy_constant_MJ_per_m3": -0.39, "anisotropy_energy_meV_per_magnetic_atom": -0.056, "easy_plane_at_right_angles_to": "c", "direction_is_clear_of_the_k_point_error": true, "field_that_turns_it_out_of_the_plane_T": 1.6, "spin_magnetisation_T": 0.61, "orbital_moments_μB": {"spins along c": {"Mn1": 0.015, "Mn2": 0.014}, "spins along a": {"Mn1": 0.019, "Mn2": 0.017}}}, "structure": {"cell": {"a": 2.948, "c": 12.013}, "sites": [["Mn", "2g", 0, 0, 0.342], ["Mn", "2h", "1/3", "2/3", 0.1704], ["Ga", "1a", 0, 0, 0], ["Ge", "1d", "1/3", "2/3", 0.5], ["C", "2i", "2/3", "1/3", 0.2526]], "relaxed_in": "r²SCAN", "starting_structure": "a calculated one from the Open Quantum Materials Database"}, "ground_state": {"method": "r²SCAN", "program": "dft", "energy_above_hull_meV_per_atom": 54, "magnetic_order": "ferrimagnetic", "kind_of_order_is_decided_in_this_method": false}, "notes_on_the_results": {"notes": ["In the calculated order, spins are opposed in half of the Mn1–Mn2 pairs at 2.67 Å and in none of the Mn1–Mn1 pairs at 2.95 Å. An element's sites are numbered as they come in the structure. The real crystal's pattern can be another.", "Spin–orbit coupling is added to the collinear state by second variation. In r²SCAN the spin moments within atomic spheres are Mn1 2.25 and 2.21; Mn2 2.35 and −2.09; Ge −0.08; C 0.02 and −0.27 μB.", "The spins lie in the plane at right angles to c. Along c they cost 0.056 meV per magnetic atom more, so K = −0.394 MJ/m³, to within about 0.037 from the k-points and how they are summed.", "In meV per magnetic atom, the energy along a less that along c is made of +0.017 from spin–orbit coupling in second variation with smearing, +0.000 from removing the smearing and −0.073 from the dipolar fields between the atoms (without a sample's shape). Half the change in each element's spin–orbit energy is Mn +0.009, Ga +0.007, Ge +0.000, C +0.000. That splits what two elements cause together equally between them, and would add up to the first part if second order were exact.", "Orbital moments are means over a site's atoms, projected on orthogonalised (Löwdin) atomic orbitals, in second variation, and positive where parallel to the atom's spin.", "As a magnet it has no easy axis, and so no magnetic hardness.", "The dipolar part is summed over the spin density of the run without spin–orbit coupling. It leaves out each atom's field on itself, taking an atom to be all the points that lie nearest to it. With touching spheres as the atoms, it would be −0.070 meV per magnetic atom, in place of −0.073.", "In its projected form, r²SCAN sees the spin density only along the direction that is being tested, so a tilt of the spins away from that direction has no exchange field.", "The finest k-mesh has 3,528 points. The directions' energies are summed on it by tetrahedra, which have no smearing but converge more slowly with the k-mesh. The density, the spin and orbital moments and the elements' shares have a Gaussian smearing of 0.1 eV. The PAW data and the cutoff, of 528 eV, are the defaults of the DFT code.", "The remaining notes are on the crystal's structure and ground state.", "The magnetic order is undecided, since the lowest states are too close to rank with confidence.", "In its magnetic order, a distortion shifts atoms by up to 0.03 Å, which is averaged out in the structure that is given."]}, "run_times": {"this_property": ["r²SCAN single point (8 atoms, 441 k-points, spin-polarised): 16 s on 4 vCPUs (Intel Xeon).", "NumPy and SciPy, dipolar sum over the spin density: 3 s on 4 vCPUs (Intel Xeon).", "r²SCAN single point with force-theorem magnetic anisotropy, continued from the converged state (8 atoms, 441 k-points, 3,528-point k-mesh for the non-self-consistent bands, spin-polarised): 2.4 min on 4 vCPUs (Intel Xeon).", "Together these used 11 vCPU-minutes."]}}